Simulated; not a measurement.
{"formula": "Sc2WO6", "space_group": "P4_2/mnm", "property": "phonon spectrum", "method": {"name": "harmonic phonons by finite displacements in r²SCAN", "program": "The DFT code for the forces and phonopy 4.13 for the interpolation, with our own scripts for the force constants and sums", "known_error": "In our tests of r²SCAN on insulators without moments, the highest optical frequency at Γ, without any longitudinal shift, was typically 1.3% from the measured one (91 crystals) and the entropy at 298 K 1.2% (62), with nine in ten within about 6 and 4%, but one soft polar mode was 30% too low."}, "notes": ["The force constants are from frozen waves at 8 distinct wavevectors, on a superlattice that is at least 13 Å across.", "The LO–TO splitting is from Born charges and ε∞ found by perturbation theory with r²SCAN.", "The sums over the modes are given whether or not the crystal survives to each temperature, and leave out anharmonicity and thermal expansion.", "An instability between the calculated wavevectors could be missed, as could a weak one to a uniform strain.", "The Debye temperature is that of a Debye spectrum with the same mean frequency, and can lie far from the usual one, which rests on the sound waves.", "The dispersion's lines are in the reciprocal axes of the conventional cell, and run from Γ up to the wave that doubles the primitive cell. A point with * is interpolated, which is least sure for the lowest branches, and can make a real mode imaginary. At ζ = 0 the longitudinal modes have their shift for that direction.", "The values leave out spin–orbit coupling.", "The remaining notes are on the crystal's structure and ground state.", "The gap in r²SCAN is typically 20 to 30% too narrow, by our tests.", "With spin–orbit coupling a gap in r²SCAN is usually too narrow, so it needn't be nearer the real one than the gap without."], "values": {"has_imaginary_modes": false, "highest_frequency_cm-1": 863, "optical_frequencies_at_gamma_cm-1": [69, 69, 128, 135, 143, 143, 186, 191, 191, 221, 248, 248, 254, 259, 259, 270, 270, 283, 290, 290, 310, 323, 340, 340, 344, 367, 393, 393, 403, 406, 412, 412, 429, 446, 446, 484, 503, 503, 521, 521, 521, 546, 585, 593, 593, 616, 668, 679, 758, 844, 863], "frequencies_at_zone_boundary_cm-1": {"Z": [59, 59, 61, 61, 136, 136, 138, 138, 147, 147, 191, 191, 217, 217, 242, 242, 264, 264, 273, 273, 274, 274, 323, 323, 326, 326, 379, 379, 393, 393, 412, 412, 419, 419, 437, 437, 446, 446, 507, 507, 516, 516, 537, 537, 593, 593, 598, 598, 650, 650, 771, 771, 854, 854], "M": [63, 63, 78, 78, 109, 109, 112, 112, 185, 185, 221, 221, 226, 226, 243, 243, 244, 244, 283, 283, 304, 304, 341, 341, 358, 358, 358, 358, 364, 364, 364, 364, 399, 399, 444, 444, 454, 454, 469, 469, 485, 485, 491, 491, 548, 548, 599, 599, 706, 706, 742, 742, 846, 846], "A": [70, 70, 80, 80, 108, 108, 158, 158, 198, 198, 215, 215, 240, 240, 240, 240, 245, 245, 247, 247, 253, 253, 352, 352, 358, 358, 359, 359, 386, 386, 389, 389, 412, 412, 417, 417, 452, 452, 465, 465, 490, 490, 497, 497, 542, 542, 601, 601, 705, 705, 742, 742, 846, 846], "X": [94, 94, 130, 130, 135, 135, 163, 163, 179, 179, 181, 181, 227, 227, 241, 241, 243, 243, 277, 277, 291, 291, 303, 303, 316, 316, 385, 385, 386, 386, 407, 407, 407, 407, 415, 415, 430, 430, 498, 498, 514, 514, 538, 538, 598, 598, 624, 624, 689, 689, 741, 741, 854, 854], "R": [101, 101, 122, 122, 139, 139, 171, 171, 176, 176, 204, 204, 221, 221, 237, 237, 244, 244, 249, 249, 280, 280, 308, 308, 318, 318, 378, 378, 383, 383, 403, 403, 416, 416, 430, 430, 448, 448, 472, 472, 523, 523, 541, 541, 594, 594, 625, 625, 689, 689, 741, 741, 851, 851]}, "dispersion_cm-1": {"(ζ, 0, 0)": {"ζ = 0": [0, 0, 0, 69, 71, 128, 135, 143, 143, 186, 191, 218, 221, 248, 248, 254, 259, 266, 270, 283, 290, 290, 310, 323, 331, 340, 344, 367, 369, 393, 393, 403, 406, 412, 429, 446, 446, 446, 484, 503, 504, 521, 521, 546, 585, 593, 593, 616, 668, 679, 758, 798, 844, 863], "ζ = 1/4*": [63, 92, 98, 99, 108, 110, 150, 154, 154, 183, 206, 213, 217, 225, 234, 242, 248, 270, 277, 280, 288, 292, 300, 320, 325, 344, 353, 372, 375, 382, 403, 406, 407, 409, 429, 431, 435, 439, 493, 497, 501, 527, 536, 536, 581, 607, 608, 612, 677, 691, 735, 778, 847, 862], "ζ = 1/2": [94, 94, 130, 130, 135, 135, 163, 163, 179, 179, 181, 181, 227, 227, 241, 241, 243, 243, 277, 277, 291, 291, 303, 303, 316, 316, 385, 385, 386, 386, 407, 407, 407, 407, 415, 415, 430, 430, 498, 498, 514, 514, 538, 538, 598, 598, 624, 624, 689, 689, 741, 741, 854, 854]}, "(ζ, ζ, 0)": {"ζ = 0": [0, 0, 0, 69, 71, 128, 135, 143, 143, 186, 191, 218, 221, 248, 248, 254, 259, 266, 270, 283, 290, 290, 310, 323, 331, 340, 344, 367, 369, 393, 393, 403, 406, 412, 429, 446, 446, 446, 484, 503, 504, 521, 521, 546, 585, 593, 593, 616, 668, 679, 758, 798, 844, 863], "ζ = 1/4": [53, 70, 78, 113, 124, 132, 136, 170, 172, 177, 185, 210, 214, 223, 245, 247, 265, 265, 266, 277, 284, 295, 298, 305, 348, 355, 357, 372, 375, 387, 388, 397, 399, 401, 416, 438, 440, 459, 479, 489, 498, 515, 526, 534, 562, 596, 597, 624, 676, 713, 724, 768, 846, 857], "ζ = 1/2": [63, 63, 78, 78, 109, 109, 112, 112, 185, 185, 221, 221, 226, 226, 243, 243, 244, 244, 283, 283, 304, 304, 341, 341, 358, 358, 358, 358, 364, 364, 364, 364, 399, 399, 444, 444, 454, 454, 469, 469, 485, 485, 491, 491, 548, 548, 599, 599, 706, 706, 742, 742, 846, 846]}, "(0, 0, ζ)": {"ζ = 0": [0, 0, 0, 69, 69, 128, 135, 143, 143, 186, 191, 191, 221, 248, 248, 254, 259, 259, 270, 270, 290, 290, 310, 322, 340, 340, 344, 367, 393, 393, 403, 406, 412, 412, 429, 446, 446, 479, 503, 503, 521, 521, 521, 546, 585, 593, 593, 616, 627, 668, 758, 784, 844, 863], "ζ = 1/4*": [34, 34, 70, 70, 75, 132, 140, 140, 147, 168, 192, 192, 229, 229, 239, 242, 264, 264, 272, 272, 286, 299, 305, 305, 337, 337, 367, 374, 393, 393, 410, 412, 412, 413, 426, 446, 446, 465, 504, 504, 519, 519, 528, 544, 589, 593, 593, 608, 636, 662, 762, 780, 847, 860], "ζ = 1/2": [59, 59, 61, 61, 136, 136, 138, 138, 147, 147, 191, 191, 217, 217, 242, 242, 264, 264, 273, 273, 274, 274, 323, 323, 326, 326, 379, 379, 393, 393, 412, 412, 419, 419, 437, 437, 446, 446, 507, 507, 516, 516, 537, 537, 593, 593, 598, 598, 650, 650, 771, 771, 854, 854]}}, "density_of_states": {"bin_width_cm-1": 50, "percent_of_modes": [0, 5, 8, 7, 11, 11, 6, 10, 11, 5, 7, 4, 3, 3, 3, 1, 2, 2]}, "mean_frequency_cm-1": 377, "mean_frequency_by_element_cm-1": {"Sc": 268, "W": 183, "O": 446}, "debye_temperature_of_the_mean_frequency_K": 724, "widest_gap_cm-1": 46, "branch_groups": [{"branches": 52, "range_cm-1": [0, 798], "kinetic_energy_percent": {"O": 65, "Sc": 23, "W": 12}}, {"branches": 2, "range_cm-1": [844, 863], "kinetic_energy_percent": {"O": 97}}], "zero_point_energy_meV_per_atom": 70.2, "vibrational_free_energy_meV_per_atom": {"50 K": 70, "100 K": 69, "200 K": 61, "298 K": 47, "600 K": -34, "1000 K": -195}, "vibrational_entropy_J_per_K_mol_atoms": {"50 K": 0.9, "100 K": 3.7, "200 K": 11.0, "298 K": 17.7, "600 K": 32.5, "1000 K": 44.6}, "isochoric_heat_capacity_J_per_K_mol_atoms": {"50 K": 2.1, "100 K": 6.8, "200 K": 14.5, "298 K": 18.7, "600 K": 23.0, "1000 K": 24.2}, "isochoric_specific_heat_at_298_K_J_per_g_K": 0.455, "mean_on_site_force_constant_N_per_m": {"Sc": 230, "W": 574, "O": 221}, "rms_displacement_along_one_axis_at_298_K_Å": {"Sc": 0.072, "W": 0.058, "O": 0.076}, "rms_displacement_along_one_axis_at_0_K_Å": {"Sc": 0.042, "W": 0.027, "O": 0.055}, "rms_displacement_by_axis_at_298_K_Å": {"Sc": {"c": 0.061, "perpendicular to c": 0.076}, "W": {"c": 0.052, "perpendicular to c": 0.06}, "O": {"c": 0.07, "perpendicular to c": 0.079}}}, "structure": {"cell": {"a": 4.755, "c": 9.333}, "sites": [["Sc", "4e", 0, 0, 0.3336], ["W", "2a", 0, 0, 0], ["O", "4f", 0.2875, 0.2875, 0], ["O", "8j", 0.3102, 0.3102, 0.347]], "relaxed_in": "r²SCAN", "starting_structure": "a calculated one from the Alexandria database"}, "ground_state": {"method": "r²SCAN", "program": "dft", "energy_above_hull_meV_per_atom": 9, "magnetic_order": "none"}, "notes_on_the_results": {"notes": ["The optical frequencies at Γ are without the shift of the longitudinal modes, which takes none above the highest.", "The zone's boundary is listed only where a wave doubles the cell. The softest mode there has 56% of its kinetic energy on W, 29% on Sc and 15% on O, and moves the atoms mostly perpendicular to c.", "The remaining notes are on the crystal's structure and ground state.", "The crystal lies 9 meV per atom above another structure of this formula, one built by analogy with a form of Sc₂TeO₆, in space group P321."]}, "run_times": {"this_property": ["r²SCAN single point, 11 runs (18 atoms, 64 k-points): 7 to 24 s each on 4 vCPUs (AMD EPYC), summing to 3.4 min.", "r²SCAN single point, 49 runs: from 15 s (36 atoms, 32 k-points) to 62 s (72 atoms, 16 k-points) on 16 vCPUs (AMD EPYC), summing to 22 min.", "r²SCAN DFPT permittivity and Born charges with their ground state (18 atoms, 64 k-points, further k-points of its own for the field's response): 13 s on 16 vCPUs (AMD EPYC).", "phonopy, phonon spectrum and thermal properties from given force constants (18 atoms): 4 s on 4 vCPUs (Intel Xeon).", "phonopy, phonon density of states from given force constants (18 atoms): 2 s on 4 vCPUs (Intel Xeon).", "phonopy, phonon dispersion from given force constants (18 atoms): 2 s on 4 vCPUs (Intel Xeon).", "Together these used 6.0 vCPU-hours."]}}